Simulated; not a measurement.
{"formula": "RbLi2ScBr6", "space_group": "R-3", "property": "band gap under pressure", "method": {"name": "r²SCAN+rVV10, from cells of slightly less and more volume with the shape and atoms relaxed, at 0 K", "program": "dft", "known_error": "In our tests of r²SCAN on nine mostly stiff crystals without moments, the gap's dE/d ln V was on average 1.0 eV from the measured one and its dE/dP 7 meV per GPa, though a soft crystal's error per GPa can be many times that."}, "notes": ["The remaining notes are on the crystal's structure and ground state.", "The gap of a halide in r²SCAN+rVV10 is typically 25 to 35% too narrow, by our tests."], "caution": "Some of these results are doubtful; see the notes after them.", "structure": {"cell": {"a": 6.721, "c": 24.18}, "sites": [["Rb", "3a", 0, 0, 0], ["Li", "6c", 0, 0, 0.169], ["Sc", "3b", 0, 0, 0.5], ["Br", "18f", 0.0037, 0.3258, 0.4376]], "relaxed_in": "r²SCAN+rVV10", "starting_structure": "a calculated one from the Alexandria database"}, "values": {"gap_slope_with_pressure_meV_per_GPa": -11.7, "gap_slope_with_log_volume_eV": 0.17, "least_direct_gap_slope_with_log_volume_eV": -0.06, "hydrostatic_bulk_modulus_GPa": 14.8}, "ground_state": {"method": "r²SCAN+rVV10", "program": "dft", "energy_above_hull_meV_per_atom": 21, "band_gap_eV": 3.68, "magnetic_order": "none"}, "notes_on_the_results": {"notes": ["With 2% less and more volume (steps of 0.02 in ln V), and the shape and atoms relaxed, the pressure changes by +0.31 and −0.28 GPa, which is a bulk modulus of 14.8 GPa. Each 1% of volume changes a by 0.23% and c by 0.53%.", "The r²SCAN+rVV10 gap changes by −3 meV when squeezed and by +4 meV when stretched, so dE/d ln V is 0.17 eV and dE/dP is −11.7 meV per GPa.", "The least direct gap changes by +2 meV when squeezed and by −1 meV when stretched, so its dE/d ln V is −0.06 eV and its dE/dP is 4.2 meV per GPa.", "A slope of under 1 eV in the volume is within the method's error, so even its sign is unsure."]}, "run_times": {"this_property": ["r²SCAN+rVV10 relaxation in a fixed cell, 5 runs (10 atoms, 196 k-points): from 8 s (1 step) to 13 s (3 steps) on 16 vCPUs (Intel Xeon), summing to 52 s.", "r²SCAN+rVV10 single point with band energies, 3 runs (10 atoms, 32 k-points, bands at 36 k-points): 12 to 17 s each on 4 vCPUs (Intel Xeon), summing to 41 s.", "Together these used 17 vCPU-minutes."]}}